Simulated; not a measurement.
{"formula": "Ca3Au2Al4", "space_group": "C2/m", "property": "orbital make-up of the electronic states", "method": {"name": "r²SCAN, with Löwdin's projections of the states", "program": "our DFT code", "known_error": "In our tests on 61 crystals, our DFT code and VASP agreed within 0.05 eV on a centre and 1 point on a share nine times in ten, but another choice of orbitals often changes a share by 10 to 60% of itself, and typically moves a centre by 0.1 eV, or by 0.3 for an early metal's d and 0.7 for a metal's p."}, "notes": ["Our DFT code projects the states on free atoms' orbitals, made orthogonal by Löwdin's method, and our own script averages over energy, so counts and shares are approximate.", "A shell's centre is the mean energy of the middle 80% of its filled states, over all its element's atoms, and its marks are the means around their 10% and 90% points. Its count includes its share of the bonds, so a formally empty shell has one too.", "Energies are from the Fermi level, and states are counted down to −12 eV, or −17 for Al 3p. A shell may have gaps between its marks, so its centre is a mean and needn't be a level. Weight in a distant band can pull a mark far out, and the centre too.", "Densities of states are of both spins, and are converged to about 5%, except beside narrow peaks and in dips. Those at the Fermi level are averaged over about 0.1 eV, so beside a steep edge they take in its tail.", "The rest of the states lies in shells that aren't named, such as most elements' outer s, or in no orbital, as between the atoms. Most metals' empty p shells aren't projected on, so their neighbours' counts and shares take in part of that weight.", "The empty d shell of Ca is projected on for the shares, and not for the counts.", "The d shell of Ca is wide enough to take in part of the neighbours' states, so its weight at the Fermi level can be too high.", "These states are calculated without spin–orbit coupling, which would split Au 5d."], "structure": {"cell": {"a": 10.944, "b": 4.462, "c": 8.852, "beta": 106.83}, "sites": [["Ca", "2a", 0, 0, 0], ["Ca", "4i", 0.3785, 0, 0.3084], ["Au", "4i", 0.3344, 0, 0.6784], ["Al", "4i", 0.116, 0, 0.4315], ["Al", "4i", 0.2729, 0, 0.9323]], "relaxed_in": "r²SCAN", "starting_structure": "a calculated one from the Alexandria database"}, "values": {"filled_shells": {"Au 5d": {"electrons_per_atom": 9.6, "centre_eV": -5.25, "lower_mark_eV": -6.1, "upper_mark_eV": -4.3}, "Al 3p": {"electrons_per_atom": 2.7, "centre_eV": -2.25, "lower_mark_eV": -5.9, "upper_mark_eV": -0.3}}, "states_at_the_fermi_level_per_eV_per_atom": 0.49, "mean_states_per_eV_per_atom_in_ranges_from_the_fermi_level": {"−1.5 to 0 eV": 0.51, "−0.3 to 0 eV": 0.51, "0 to 0.3 eV": 0.45, "0 to 1.5 eV": 0.43}, "shares_at_the_fermi_level_percent": {"Al 3p": 53, "Ca 3d": 29, "Au 5d": 4, "the rest": 14}, "states_at_the_fermi_level_per_eV_per_atom_of_its_element": {"Ca 3d": 0.43, "Au 5d": 0.086, "Al 3p": 0.58}}, "ground_state": {"method": "r²SCAN", "program": "our DFT code", "energy_above_hull_meV_per_atom": 76, "magnetic_order": "none"}, "notes_on_the_results": {"notes": ["Within 1.5 eV of the Fermi level the density of states, per eV and atom and averaged over about 0.1 eV, is highest (0.57) at −0.85 eV. Within 1.5 eV of the Fermi level it is lowest (0.33) at +0.50 eV."]}, "run_times": {"this_property": ["Our DFT code, r²SCAN single point with density of states, 2 runs (9 atoms, 405 k-points, 2,048-point k-mesh for the density of states): 23 to 24 s each on 16 vCPUs (AMD EPYC).", "Of these, the runs added for the analysis of the shells (methods run: r²SCAN) used 6.4 vCPU-minutes.", "Of these, the runs added for the analysis of the Fermi level (methods run: r²SCAN) used 6.1 vCPU-minutes.", "A calculation may also rest on runs that weren't added for it."]}}